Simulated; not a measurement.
{"formula": "Zn2VO(PO4)2", "space_group": "I4cm", "property": "magnetic ground state among collinear orders", "method": {"name": "r²SCAN+U (U = 1 eV on V)", "program": "dft", "known_error": "On oxides and halides with a U in our tests, it told rightly whether a magnet has a net moment or is an antiferromagnet in 158 of 184, missed measured ordered moments by 0.3 μB on average, and gave an order to 10 of 11 that really have none."}, "notes": ["The moments are spins alone, and a site's is that within a sphere whose radius is about 0.4 of its atom's shortest bond.", "A label such as O1 counts that element's sites, in the structure's order.", "A U can give moments to a compound with one d electron that really has none, as it does the metal SrVO₃, and VO₂, whose ions really pair."], "caution": "Some of these results are doubtful; see the notes after them.", "values": {"magnetic_order": "antiferromagnetic", "kind_of_order_is_decided_in_this_method": true, "net_moment_μB_per_formula_unit": 0.0, "site_moments_μB": {"V": [0.72, -0.72], "O1": [0.13, -0.13]}, "list_of_orders": [{"order": "the ground state's order (spins opposed in all of the V–V pairs at 4.53 Å and all at 6.30 Å)", "energy_meV_per_magnetic_atom": -1.2}, {"order": "spins opposed in none of the V–V pairs at 4.53 Å and all at 6.30 Å", "energy_meV_per_magnetic_atom": -1.1}, {"order": "spins opposed in half of the V–V pairs at 4.53 Å and half at 6.30 Å", "energy_meV_per_magnetic_atom": -0.6}, {"order": "spins opposed in none of the V–V pairs at 4.53 Å and half at 6.30 Å", "energy_meV_per_magnetic_atom": -0.6}, {"order": "parallel spins", "energy_meV_per_magnetic_atom": 0}]}, "structure": {"cell": {"a": 8.912, "c": 9.067}, "sites": [["Zn", "8c", 0.1182, 0.6182, 0], ["V", "4a", 0, 0, 0.1638], ["P", "8c", 0.1937, 0.6937, 0.6446], ["O", "4a", 0, 0, 0.338], ["O", "8c", 0.105, 0.605, 0.5274], ["O", "8c", 0.1493, 0.6493, 0.7969], ["O", "16d", 0.1355, 0.1729, 0.6119]], "relaxed_in": "r²SCAN+U (U = 1 eV on V)", "starting_structure": "a measured one from the Crystallography Open Database"}, "measured": ["The measured magnetic order is antiferromagnetic, with antiparallel neighbours in the ab plane, parallel along c, down to 1.5 K, by nuclear magnetic resonance, on a polycrystal (Yogi et al., arXiv:1409.3076, 2014).", "A real order can be non-collinear, or repeat over a longer distance than any of the few arrangements that are calculated."], "ground_state": {"method": "r²SCAN+U", "program": "dft", "energy_above_hull_meV_per_atom": 5}, "notes_on_the_results": {"notes": ["By their coarse meshes of k-points, the list's energies can be several meV off.", "Spins are opposed in all of the V–V pairs at 4.53 Å and in all at 6.30 Å. The spins form alternating (101) layers, 3.2 Å apart.", "This is the lowest state found from eight collinear starts. The list's distances and energies, per V, are from rougher runs with fewer k-points, on the structure relaxed from parallel spins. With the full k-points, and relaxed only where that promised a gain, this state lies 1.2 meV per V below parallel spins. The list leaves out further states, from −0.5 up.", "The electrons with a U may settle in several states, and this is the lowest that a search found in this cell."]}}